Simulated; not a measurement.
{"film": "amorphous InGaZnO₄", "defect": "two H in an oxygen vacancy", "method": "Plane-wave PAW DFT in VASP 6.6.1, with the potentials In_d, Ga_d_GW, Zn, O and H, at 450 eV, in a periodic amorphous cell of about 72 metal atoms, made self-consistent at the one k-point (¼, ¼, ¼). Each run begins with a rough one in PBEsol, which in a charged cell gives a BRMIX warning, as it starts from neutral atoms. Every run is a single point at a structure that r²SCAN relaxed in our DFT code, in a cell that a learned potential had quenched. A defect's structure is a minimum from a search about one site. It needn't be the lowest there, nor its charge the stable one. The cell has one defect for about 100 O, and a uniform background cancels any charge. Its O are matched to the perfect film's by the least movement, which also names any vacant site, and a distance from the defect is from the nearest of that site and its H. r²SCAN and LAK are meta-GGAs, and HSE06 is a screened hybrid. A shift is a core electron's binding energy, as XPS sees it, less its element's mean in the perfect cell. An initial-state shift has no hole, and is that of the depth of r²SCAN's 1s level, for the metals too. A shift with the hole comes from the cost in total energy of taking an electron from one atom's O 1s, In 3d, Ga 2p or Zn 2p shell and out of the cell, while the valence electrons relax, without spin, and the atoms and the other core electrons are held. That cost less the 1s level's depth is set against its mean over eight O, or two atoms of that metal, drawn at random from the perfect cell, and the difference is added to the initial-state shift. A defect's cell is aligned with the perfect one on the levels of the half of the atoms that lie furthest from the defect. The atoms described are any hydroxyl's O, the nearest metal to any H on metal and, where electrons are trapped, the nearby metal or pair of metals whose spheres gain most s electrons in r²SCAN. Beside an H, those must also match the metals that hold the electrons in our DFT code. If that leaves no O or no metal, the most changed one is added, which is that within 4 Å whose 1s level the defect moves most, up or down. In, Ga and Zn count as bonded to O within 2.65, 2.35 and 2.5 Å, and to H within 2.45, 2.2 and 2.25, and H to O within 1.3.", "film's_making": "The film is modelled by 8 cubic, periodic and stoichiometric cells of 168 atoms, with no surface and no hydrogen of their own. A learned potential cooled each from a melt, at 10 K/ps from 1,900 to 700 K, at no pressure. r²SCAN relaxed the cells to zero pressure, though a cube keeps a shear stress of about 1 GPa, and aged them: it put a vacancy (neutral, and +2) or a proton at each O, or a hydride beside each metal atom, relaxed, undid that and relaxed again, and kept any form that was over 0.04 eV lower with no O–O or metal–metal bond. A wider search can still find lower ones. A sputtered or ALD film isn't made so, and its structure may differ.", "known_errors": "An initial-state shift can have the wrong sign beside a defect: in our first 450 or so defects, r²SCAN's hole added 0.4 to 1.0 eV at a hydroxyl, and took 0.3 to 1.0 eV from a metal with trapped electrons, 0.2 ± 0.1 from a hydride's metal and 0.1 ± 0.2 from an O beside a vacancy. Beside a charged defect that was alone, with no free carriers, the shifts would be roughly 0.2 eV higher for each positive charge and lower for each negative one, which can be 100% of them, and that isn't added. The few drawn atoms leave the zero of the shifts with a hole unsure by about 0.04 eV, or 8% of a shift of 0.5 eV. In five defects' cells, a cutoff of 600 eV or four k-points moved r²SCAN's shifts by at most 0.01 eV, or 2% of their mean size. Between gases, such shifts were within about 5% of those of PySCF with all electrons, though each metal had only two or three gases. No larger cell was tried, and no second code has repeated a film.", "lab_check": "Against hydroxyls' measured O 1s shifts in eight crystalline hydroxides and oxyhydroxides, r²SCAN's were 14% (0.16 eV) off on average, mostly too small, which passes our bar of 25%. LAK's and HSE06's were 12% off. In amorphous InGaZnO₄, ZnGa₂O₄ and ZnAl₂O₄, seven separations of O 1s from a metal's line, less the same in that metal's own oxide, were 92% (0.23 eV) off in r²SCAN, which misses that bar, though the sources themselves scatter by 0.1 to 0.3 eV. The shifts of metal–metal bonds in GaSe and InSe had the right sign and were 33% too small, but are too few for a test. No shift at a vacancy or a hydride was checked.", "series": "XPS shifts: pairs of H in oxygen vacancies in amorphous InGaZnO₄", "cell": {"name": "cell 7, site 117", "atoms_with_no_defect": "In24 Ga24 Zn24 O96", "side_Å": 12.85, "film's_density_g/cm³": 5.84}, "charge": "+2", "hydrogen_is": "one H on metal and a hydroxyl", "metals_about_the_vacant_site_in_the_perfect_film": "InGaZn", "atoms_within_4_Å_of_the_defect_or_described_below,_by_their_numbers_in_this_cell,_xyz_in_Å": "the vacant site: 0.12 -0.06 -0.17; H 167: 0.00 0.00 0.00; H 168: 1.65 0.26 -2.71; O 155: 2.51 -0.26 -2.67; Ga 42: -0.05 -0.12 1.60; O 133: 0.25 1.05 -2.81; Zn 68: 2.41 -0.83 -0.74; In 2: -0.76 1.92 -1.21; Zn 63: 1.16 2.32 -3.95; Zn 60: 2.52 -1.81 -3.96; Zn 64: -0.57 -0.37 -3.96; O 154: 1.25 -2.22 -1.33; In 7: 4.37 0.69 -3.26; O 88: 1.25 0.86 2.39; O 103: -1.69 0.44 2.25; Zn 69: -0.57 -2.64 -1.47; O 96: -2.72 1.04 -0.63; O 77: 3.19 2.50 -3.96; O 79: 0.35 -1.81 2.36; O 110: 3.30 -0.44 -5.19; O 123: 0.62 -1.28 -5.23; O 82: 3.26 0.56 0.12; O 89: -1.56 -1.48 -2.64; O 87: -1.21 3.09 0.52; Ga 36: 1.75 -0.10 -6.13; O 80: 1.29 1.73 -5.92; Ga 37: 2.86 1.42 1.66; O 148: 5.15 -0.55 -1.71; In 6: -3.30 -0.72 -1.74; O 131: 0.82 3.67 -1.11; Ga 44: -0.35 -3.48 1.64", "atoms": [{"line": "O 1s of atom 155", "is": "a hydroxyl's O", "neighbours_(and_how_many_O_each_metal_has)": "Zn at 2.01 Å (4 O), Zn at 2.02 Å (5 O), In at 2.17 Å (6 O); H at 1.002 Å", "from_the_defect_Å": 1.0, "in_the_perfect_film": "Zn at 1.94 Å (4 O), Zn at 2.08 Å (6 O), In at 2.10 Å (6 O), Zn at 2.13 Å (5 O)", "moved_from_there_Å": 0.5, "initial-state_shift_in_r²SCAN_eV": 0.55, "of_which_the_change_from_the_perfect_film_eV": 1.01, "shift_with_the_hole_eV": {"r²SCAN": 0.99, "LAK": 1.09, "HSE06": 1.01}}, {"line": "Ga 2p of atom 42", "is": "the nearest metal to an H on metal", "neighbours": "O at 1.81, 1.85 and 1.89 Å; H at 1.60 Å; nearest metal Ga at 3.18 Å", "from_the_defect_Å": 1.6, "in_the_perfect_film": "O at 1.81, 1.82, 1.86 and 1.88 Å; nearest metal Ga at 3.15 Å", "moved_from_there_Å": 0.07, "initial-state_shift_in_r²SCAN_eV": 0.53, "of_which_the_change_from_the_perfect_film_eV": 0.44, "shift_with_the_hole_eV": {"r²SCAN": 0.41, "LAK": 0.42, "HSE06": 0.41}}], "other_atoms_within_4_Å": {"columns": "the atom (and its neighbours), its distance from the defect in Å, its initial-state shift in r²SCAN, and the change in that from the perfect film, in eV", "rows": ["O 133 (InZn2) 1.62 0.40 0.71", "Zn 68 (4 O) 2.37 0.71 0.92", "In 2 (5 O and 1 H, was 5 O) 2.39 0.92 0.54", "Zn 63 (4 O, was 5 O) 2.46 0.50 0.23", "Zn 60 (5 O, was 6 O) 2.57 0.13 0.25", "Zn 64 (4 O) 2.63 0.13 0.12", "O 154 (GaZn2, was GaZn3) 2.69 0.14 -0.12", "In 7 (6 O) 2.81 -0.05 0.16", "O 88 (Ga2Zn) 2.83 0.08 0.09", "O 103 (In2Ga) 2.85 0.42 0.00", "Zn 69 (4 O) 2.97 0.38 -0.07", "O 96 (In3Zn) 2.98 0.29 0.03", "O 77 (In2GaZn) 2.99 0.52 0.20", "O 79 (Ga3) 2.99 0.77 0.03", "O 110 (InGaZn2) 3.06 -0.17 0.33", "O 123 (InGaZn2) 3.13 0.03 0.12", "O 82 (GaZn2) 3.21 -0.17 0.28", "O 89 (In2Zn2) 3.31 0.49 0.05", "O 87 (In2Ga) 3.36 0.14 -0.12", "Ga 36 (4 O) 3.44 0.03 0.16", "O 80 (InGaZn2) 3.55 0.73 0.13", "Ga 37 (4 O) 3.60 -0.40 0.07", "O 148 (InGaZn) 3.72 -0.43 0.06", "In 6 (5 O) 3.80 -0.08 -0.04", "O 131 (In2GaZn) 3.86 -0.03 0.06", "Ga 44 (5 O) 3.86 0.49 0.02"]}, "initial-state_shifts_in_r²SCAN_of_the_cell's_94_O_other_than_a_hydroxyl's": {"mean_change_from_the_perfect_film_of_the_15_within_4_Å_eV": 0.12, "greatest_eV": {"here": 0.89, "at_the_same_sites_in_the_perfect_film": 0.81}, "number_over_+0.8_eV": {"here": 1, "at_the_same_sites_in_the_perfect_film": 1}}, "rough_addition_to_the_shifts_beside_the_defect_if_it_were_alone,_with_no_background_or_free_carriers,_as_a_point_charge_in_the_film's_calculated_static_permittivity_eV": 0.4, "mean_seconds_for_one_hole_on_16_vCPUs,_with_the_last_two_starting_from_r²SCAN's_orbitals": {"the start in PBEsol": 228, "r²SCAN": 426, "LAK": 470, "HSE06": 2866}, "run_times": ["r²SCAN ground state, with core levels and field gradients, in VASP, 2 runs (168 to 169 atoms): 541 to 551 s each on 16 vCPUs (AMD EPYC, Intel Xeon).", "single points with a core hole in r²SCAN, then LAK, then HSE06, in VASP, 2 runs (169 atoms): 3,477 to 4,504 s each on 16 vCPUs (AMD EPYC).", "LAK ground state, with core levels and field gradients, in VASP (169 atoms): 768 s on 16 vCPUs (AMD EPYC).", "HSE06 ground state, with core levels and field gradients, in VASP (169 atoms): 3,380 s on 16 vCPUs (Intel Xeon)."]}